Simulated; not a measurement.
{"formula": "BaSiS3", "space_group": "C2/c", "property": "Bader charges", "method": {"name": "r²SCAN+rVV10, with Bader's analysis of the density", "program": "our DFT code", "known_error": "In our tests on over 100 crystals, our DFT code's and VASP's mean charges of an element differed by 0.01 e in the median, and by about 0.3 e at most, in perchlorates, where our DFT code's match a calculation with all the electrons."}, "notes": ["A Bader charge is not an oxidation state: in a salt it's usually smaller, and in an alloy it also counts how the atoms share the space.", "Our own script averages the atoms' charges, and gives any maximum of the density on a bond between two like atoms of a non-metal or metalloid to those atoms.", "The remaining notes are on the crystal's structure and ground state.", "The gap in r²SCAN+rVV10 is typically 20 to 30% too narrow, by our tests."], "values": {"mean_charges_e": {"Ba": 1.55, "Si": 2.7, "S": -1.42}, "mean_basin_volumes_Å3": {"Ba": 27.3, "Si": 6.0, "S": 35.2}}, "structure": {"cell": {"a": 15.601, "b": 8.994, "c": 13.532, "beta": 112.8}, "sites": [["Ba", "4c", 0.25, 0.25, 0], ["Ba", "8f", 0.0798, 0.2405, 0.5003], ["Si", "4e", 0, 0.6681, 0.25], ["Si", "8f", 0.1236, 0.039, 0.2515], ["S", "4e", 0, 0.1526, 0.25], ["S", "8f", 0.0492, 0.4372, 0.8977], ["S", "8f", 0.1185, 0.2025, 0.7504], ["S", "8f", 0.1281, 0.0932, 0.1041], ["S", "8f", 0.226, 0.0935, 0.3983]], "relaxed_in": "r²SCAN+rVV10", "starting_structure": "a calculated one from the Alexandria database"}, "ground_state": {"method": "r²SCAN+rVV10", "program": "our DFT code", "energy_above_hull_meV_per_atom": 60, "magnetic_order": "none"}, "notes_on_the_results": {"notes": ["The basins leave out 5% of the cell, where the density is under 0.001 electrons per bohr³."]}, "run_times": {"this_property": ["Our DFT code, r²SCAN+rVV10 single point with Bader charges (30 atoms, 60 k-points): 34 s on 16 vCPUs (AMD EPYC)."]}}